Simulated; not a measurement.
{"molecule": "Ta(NEtMe)3", "what": "The cross section and rate for the ionisation of tris(ethylmethylamido)tantalum by electrons, with its polarisability, in the gas", "formula": "C9H24N3Ta", "ligands": {"NEtMe": "ethylmethylamido"}, "about": "Each species is calculated as one molecule in vacuum, in its lowest form found. Molecules are chosen to fill series, and some have never been made.", "series": ["The ions of M(NEtMe)3, in the gas", "The ions of TaX3, in the gas", "The ions of Ta(NEtMe)ₙ, in the gas"], "method": {"structure": "The lowest form found of the neutral, a singlet, from starts that the learned potential OrbMol-v2 proposed. It was relaxed in ωB97X-D3(BJ), in PySCF.", "cross_section": "The binary-encounter-Bethe (BEB) model of Kim and Rudd (Phys. Rev. A 50, 3954), a formula with no fitted constant, on the binding and kinetic energies of Hartree–Fock orbitals from PySCF 2.15.1. Those are in def2-TZVP. The level with the largest share (100%) of the orbital that ωB97X-D3(BJ)'s ion lacks is moved to ωB97M-V's vertical ionisation energy, as is any that lies above that, and the others keep Hartree–Fock's energies, which are often too deep. The rates depend strongly on those levels, so they're rougher than the peak. It's the total over all the ions that a collision gives, but leaves out excitation followed by autoionisation. Orbitals of like energies are listed together. Atoms beyond Ne have that basis uncontracted, and SBKJC core potentials, after Huo and Kim (Chem. Phys. Lett. 319, 576). Ionisation from those cores is left out.", "on_G₀W₀'s_levels": "The same sum, on ωB97X-D3(BJ)'s orbitals in that basis, with their binding energies from PySCF's G₀W₀ (density-fitted, by analytic continuation), and with no level moved. Each estimates a band of the photoelectron spectrum, without spin–orbit coupling, though beyond about 20 eV a real band often breaks up into satellites. Levels that DFT puts deeper than 40 eV only keep DFT's energies, and are marked so. A level's make-up is Löwdin's, in the free atoms' orbitals.", "dipole_and_polarisability": "ωB97M-V without its VV10 term, in PySCF, with all electrons in x2c-TZVPPall and diffuse functions. The polarisability is the electronic part alone, from the dipole in small static fields."}, "checks_against_measurements": ["On 1 measured peak cross section of a transition metal's compound, BEB on Hartree–Fock's levels is off by 0.30 Å² (2.0%), but that is too few to judge. BEB on G₀W₀'s levels is off by 9.7%.", "The rates, and the cross sections away from the peak, aren't checked.", "On 23 measured first photoelectron bands of transition metals' compounds (mostly closed shells), G₀W₀ is off by a mean of 0.25 eV (2.6%) and at most 0.7 eV, which passes the limit of 5% that was set beforehand. Their deeper levels aren't checked.", "On 16 measured polarisabilities (of hydrides, halides, three metallocenes and OsO4), ωB97M-V is off by a mean of 0.31 Å³ (3.6%), which passes the limit of 6% that was set beforehand, as do its trends. It had no case like this one, so this counts as unchecked."], "vertical_ionisation_energy_eV": {"ωB97M-V": 5.06, "PBE0-D3(BJ)": 4.83, "r²SCAN-D4": 4.76, "B2GP-PLYP-D3(BJ)": 4.92}, "Hartree–Fock_orbitals_[binding_eV,kinetic_eV,electrons]": [[5.8, 27.2, 2, "moved to the ionisation energy"], [9.1, 41.0, 2], [9.7, 40.1, 4], [12.3, 40.8, 4], [12.7, 38.5, 2], [13.3, 32.1, 6], [13.5, 35.9, 2], [13.9, 31.3, 4], [14.3, 30.7, 2], [14.7, 28.7, 4], [15.1, 31.8, 4], [15.6, 26.9, 2], [16.0, 30.2, 4], [16.5, 31.8, 2], [17.0, 29.7, 6], [17.3, 25.9, 4], [17.9, 27.2, 2], [21.6, 37.7, 6], [24.4, 37.7, 6], [27.3, 37.1, 6], [32.1, 46.5, 6], [48.5, 46.1, 6], [87.3, 35.9, 2], [305.8, 436.0, 18], [422.5, 601.9, 6]], "BEB_cross_section_Å²": {"8 eV": 2.1, "10 eV": 3.37, "12 eV": 4.95, "15 eV": 8.0, "20 eV": 15.4, "30 eV": 26.5, "50 eV": 35.6, "70 eV": 37.4, "100 eV": 36.2, "200 eV": 28.5, "500 eV": 16.7, "1000 eV": 10.1}, "its_peak": {"eV": 72, "Å²": 37.4}, "BEB_rate_coefficient_for_Maxwellian_electrons_m³_per_s": {"kT = 2 eV": {"value": 5e-15, "with_the_methods'_highest_and_lowest_ionisation_energies": [5e-15, 6.2e-15]}, "kT = 3 eV": {"value": 1.9e-14, "with_the_methods'_highest_and_lowest_ionisation_energies": [1.9e-14, 2.1e-14]}, "kT = 5 eV": {"value": 7.2e-14, "with_the_methods'_highest_and_lowest_ionisation_energies": [7.2e-14, 7.8e-14]}, "kT = 10 eV": {"value": 2.9e-13, "with_the_methods'_highest_and_lowest_ionisation_energies": [2.9e-13, 3e-13]}}, "on_G₀W₀'s_levels": {"G₀W₀_levels_[binding_eV,kinetic_eV,electrons,make-up]": [[4.9, 26.4, 2, "64% Ta 5d, 33% Ta 6s"], [8.1, 42.2, 2, "75% N 2p"], [8.6, 41.2, 4, "60% N 2p"], [11.2, 41.8, 4, "34% N 2p, 29% C 2p"], [11.6, 40.0, 2, "34% C 2p, 31% N 2p"], [12.5, 32.4, 6, "50% C 2p, 39% H 1s"], [12.6, 37.4, 2, "62% C 2p, 22% H 1s"], [13.0, 32.0, 4, "60% C 2p, 32% H 1s"], [13.3, 31.3, 2, "52% C 2p, 35% H 1s"], [13.8, 29.6, 4, "60% C 2p, 34% H 1s"], [14.0, 32.0, 4, "55% C 2p, 26% H 1s"], [14.5, 27.5, 2, "59% C 2p, 32% H 1s"], [14.7, 30.9, 4, "55% C 2p, 22% H 1s"], [15.1, 32.2, 2, "53% C 2p, 20% H 1s"], [15.6, 30.4, 6, "53% C 2p, 21% N 2p"], [15.9, 26.7, 4, "56% C 2p, 24% H 1s"], [16.3, 27.3, 2, "50% C 2p, 22% H 1s"], [19.2, 38.6, 6, "31% H 1s, 26% C 2p"], [21.5, 38.7, 6, "37% C 2s, 31% H 1s"], [23.8, 38.1, 6, "53% C 2s, 26% H 1s"], [27.1, 47.1, 6, "40% N 2s, 29% C 2s"], [43.2, 46.7, 2, "99% Ta 5p", "DFT's"], [44.2, 45.8, 4, "96% Ta 5p", "DFT's"], [78.2, 36.4, 2, "97% Ta 5s", "DFT's"], [279.9, 435.5, 18, "99% C 1s", "DFT's"], [391.6, 601.4, 6, "100% N 1s", "DFT's"]], "BEB_cross_section_Å²": {"8 eV": 2.37, "10 eV": 4.28, "12 eV": 6.27, "15 eV": 10.6, "20 eV": 19.6, "30 eV": 32.1, "50 eV": 41.6, "70 eV": 43.0, "100 eV": 41.2, "200 eV": 32.1, "500 eV": 18.6, "1000 eV": 11.2}, "its_peak": {"eV": 68, "Å²": 43.0}, "BEB_rate_coefficient_for_Maxwellian_electrons_m³_per_s": {"kT = 2 eV": 6.2e-15, "kT = 3 eV": 2.3e-14, "kT = 5 eV": 9.1e-14, "kT = 10 eV": 3.6e-13}, "agreement": "Its first level, at 4.92 eV, is 2% below ωB97M-V's vertical ionisation energy without its spin–orbit shift. Its peak is 15% above that on Hartree–Fock's levels, and its rate at kT = 3 eV is 26% above theirs."}, "in_ωB97M-V": {"dipole_moment_D": 0.37, "mean_polarisability_Å³": 30.1}, "atoms_in_ωB97X-D3(BJ)_Å": "Ta 0.000 0.000 0.000; C 2.146 -1.999 -1.699; C 2.757 -0.644 -1.374; N 1.832 0.230 -0.679; C 2.392 1.541 -0.388; H 1.770 -2.487 -0.785; H 1.306 -1.898 -2.402; H 2.894 -2.661 -2.162; H 3.661 -0.784 -0.749; H 3.098 -0.155 -2.308; H 2.707 2.057 -1.313; H 3.265 1.473 0.289; H 1.641 2.191 0.089; C 0.089 3.380 2.314; C 0.181 1.857 2.422; N -0.650 1.141 1.464; C -2.081 1.242 1.701; H 0.771 3.859 3.035; H -0.928 3.743 2.527; H 0.360 3.719 1.302; H 1.227 1.538 2.280; H -0.089 1.537 3.447; H -2.445 2.279 1.608; H -2.634 0.648 0.957; H -2.350 0.869 2.709; C -1.718 -3.558 0.496; C -2.051 -2.075 0.335; N -1.233 -1.386 -0.657; C -1.447 -1.799 -2.030; H -1.897 -4.118 -0.435; H -2.343 -4.011 1.283; H -0.660 -3.679 0.774; H -3.124 -1.952 0.081; H -1.901 -1.580 1.312; H -2.517 -1.721 -2.300; H -1.122 -2.839 -2.217; H -0.892 -1.139 -2.713", "run_times": ["ωB97X-D3(BJ) relaxations of a neutral species, with its vibrations, and its single points in four functionals and with spin–orbit coupling, and its ions at that structure, its Hartree–Fock orbitals and its dipole in small fields, in PySCF (37 atoms): 5,426 s on 16 vCPUs (AMD EPYC).", "ωB97X-D3(BJ) single points of a neutral and its cation, with the neutral's Hartree–Fock orbitals and G0W0 levels, in PySCF (37 atoms): 532 s on 32 vCPUs (Intel Xeon)."]}